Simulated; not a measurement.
{"formula": "HfMnRu2", "space_group": "P4/mmm", "property": "optical response and colour of a metal", "method": {"name": "r²SCAN", "program": "dft", "known_error": "In our tests on 21 metals, its reflectance near 633 nm missed the measured one by 4 percentage points in the median, but by 19 to 28 in copper, TiN and AuAl₂, and in an earlier test by 38 in VN."}, "notes": ["The spectrum is that of independent particles, without local fields or spin–orbit coupling. The free electrons' damping isn't calculated, but taken as 0.1 eV. The transitions between bands are smeared by 0.1 eV, and their lifetimes, which would smooth peaks and dips, are left out.", "A reflectance is a flat surface's at normal incidence, and the colour is that of its mirror reflection in daylight. They and ε are means over polarisations. The film is free-standing and has that mean ε, and the sunlight is AM1.5G. The sphere is far smaller than the wavelength, and a value for a range is a mean over photon energy. The dip is the lowest clear local minimum from 390 to 750 nm, and its place is only rough.", "These are the figures of the magnetic order that is given, and can change much with that order. The plasma energy and colour can be far off if the moments are false.", "The lowest plasmon is taken as the first energy at which ε₁ rises through zero with an ε₂ under 2, or under 5 if that zero is sharp. The strongest peak of energy loss can lie far higher. Over 8 eV ε₁ often grazes zero, so the plasmon can be many eV wide, and another zero could have counted. Its energy hasn't been tested against measurement.", "The remaining notes are on the crystal's structure and ground state.", "r²SCAN can give a metal moments that are too large, or that the real one lacks, and can choose the wrong order."], "structure": {"cell": {"a": 4.376, "c": 3.182}, "sites": [["Hf", "1a", 0, 0, 0], ["Mn", "1c", 0.5, 0.5, 0], ["Ru", "2e", 0, 0.5, 0.5]], "relaxed_in": "r²SCAN", "starting_structure": "a calculated one from the Alexandria database"}, "values": {"unscreened_plasma_energy_of_free_electrons_eV": 4.8, "least_unscreened_plasma_energy_over_polarisations_eV": 4.67, "polarisation_of_plasmon_and_onset": "none, as they are those of the mean ε", "lowest_plasmon_eV": 15.64, "interband_onset_eV": null, "reflectance_percent": {"450 nm": 51, "550 nm": 49, "633 nm": 50, "650 nm": 50}, "permittivity_at_633_nm": {"ε1": 6.2, "ε2": 21}, "dip_in_reflectance": {"wavelength_nm": 540, "reflectance_percent": 49}, "interband_ε2": {"0.5 eV": 48, "0.75 eV": 39, "1 eV": 28, "1.25 eV": 27, "1.5 eV": 24, "2 eV": 20, "3 eV": 20, "5 eV": 14}, "colour_CIELAB": {"L*": 76, "a*": 1, "b*": -1, "C*": 2}, "sunlight_absorbed_by_an_opaque_piece_percent": 44, "daylight_through_a_10_nm_film_percent": 22, "width_of_hyperbolic_range_eV": 0.0, "absorption_of_a_small_sphere_in_water_um2_per_um3": {"400 to 700 nm": 11, "700 to 1350 nm": 5.4}, "mean_interband_ε2_from_800_to_2500_nm": 32}, "ground_state": {"method": "r²SCAN", "program": "dft", "energy_above_hull_meV_per_atom": 16, "magnetic_order": "ferromagnetic"}, "notes_on_the_results": {"notes": ["The free electrons' plasma energy is 4.80 eV (4.7 across c and 5.0 along c). The mean ε₁ first rises through zero at 1.18 eV, but with an ε₂ of 29 that is too damped to count as a plasmon. The lowest zero that is sharp, or has little loss, is the plasmon at 15.64 eV.", "The mean ε₂ of the transitions between bands is already over 1 at 0.3 eV, the lowest energy that is looked at, so no onset is given. A clear window, in which it stays under 1 just above the plasmon, is looked for only where the plasmon lies under 5 eV.", "At 633 nm, depending on the polarisation, it reflects 49% across c and 53% along c, a contrast of 4 points.", "The absorption of a small sphere of it in water has no strong, clear peak between 0.5 and 5 eV, but rises to 37 μm² per μm³ by 5 eV. The sphere's plasmon needs ε₁ near −3.5 and a small ε₂.", "From 0.99 eV to 1.38 eV, ε₁ is negative for one polarisation and positive for another, and that is the widest of several such stretches. But to count as hyperbolic it has to be larger in size than ε₂ in both, and no such range is 0.05 eV wide. Within that stretch it comes nearest at 1.09 eV, where ε is −4.4 + 31i across c and 3.8 + 27i along c."]}, "run_times": {"this_property": ["r²SCAN single point with independent-particle optics (4 atoms, 3,456 k-points, 80 bands, k·p interpolation between the k-points, spin-polarised): 3.2 min on 4 vCPUs (AMD EPYC)."]}}